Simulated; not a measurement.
{"formula": "KTl2Zn2F7", "space_group": "I4/mmm", "property": "relaxed structure and formation energy", "method": {"name": "r²SCAN", "program": "our DFT code", "known_error": "On oxides and halides in our tests, it missed measured formation enthalpies by 0.07 eV per atom and volumes by 1% on average. Its competing phases and elements may have used any of our builds. Put on one zero, their energies agreed within 0.13 meV per atom in nine of ten, but about one magnetic run in fifty ended in another state."}, "notes": ["A learned potential took the relaxation's first steps, and DFT finished it. No distortion of lower symmetry was looked for, except any that an order of spins or orbitals brings, so the crystal may be unstable against one.", "The values with spin–orbit coupling rest on a further run, with no atom moved. All the others leave it out. In our tests on six compounds, our DFT code and VASP differed by 0.01 eV per atom on average in the coupling's effect on the formation energy.", "The hull is built from a list of measured and predicted phases of these elements, in the same method. Most of those were relaxed by a learned potential and then loosely by DFT, which in a few left the potential's cell as it was.", "Without spin–orbit coupling, which lowers free atoms of Tl, Pb, Bi and Po, the cohesive energy is too high.", "A label such as F1 counts that element's sites, in the structure's order.", "The formation energy is relative to bcc K, hcp Tl, hcp Zn and F₂ molecules.", "Our list of phases has no other structure of this formula, so none was compared.", "Without spin–orbit coupling, the gap in r²SCAN of a halide of Tl or Pb is typically about 10% too narrow.", "With spin–orbit coupling a gap in r²SCAN is usually too narrow, so it needn't be nearer the real one than the gap without."], "structure": {"cell": {"a": 4.077, "c": 22.045}, "sites": [["K", "2a", 0, 0, 0], ["Tl", "4e", 0, 0, 0.1849], ["Zn", "4e", 0, 0, 0.4082], ["F", "2b", 0, 0, 0.5], ["F", "4e", 0, 0, 0.3178], ["F", "8g", 0, 0.5, 0.0901]], "relaxed_in": "r²SCAN", "before_relaxation": {"source": "a calculated one, made by putting other elements into a structure from the Materials Project or the Crystallography Open Database and relaxing it with the learned potential PET-OMat", "space_group": "I4/mmm", "cell": {"a": 4.17, "c": 22.414}, "sites": [["K", "2a", 0, 0, 0], ["Tl", "4e", 0, 0, 0.1842], ["Zn", "4e", 0, 0, 0.408], ["F", "2b", 0, 0, 0.5], ["F", "4e", 0, 0, 0.3174], ["F", "8g", 0, 0.5, 0.0902]]}}, "values": {"formation_energy_eV_per_atom": -2.477, "energy_above_hull_meV_per_atom": 0, "cohesive_energy_eV_per_atom": 3.65, "band_gap_eV": 4.33, "gap_is_direct": false, "least_direct_gap_eV": 4.35, "density_g_per_cm3": 6.45, "volume_Å3_per_atom": 15.27, "magnetic_order": "none", "formation_energy_with_spin_orbit_eV_per_atom": -2.445, "band_gap_with_spin_orbit_eV": 4.1, "least_direct_gap_with_spin_orbit_eV": 4.12, "dimensions_of_bonding": 3, "is_polar": false, "nearest_neighbours_Å": {"Zn–F": 1.99, "K–F": 2.85, "Tl–F": 2.88}, "neighbours": {"K": "12 F (8 at 2.85 and 4 at 2.88 Å) [KF₁₂ cuboctahedron]", "Tl": "9 F (4 at 2.88, 4 at 2.92 and 1 at 2.93 Å)", "Zn": "6 F (1 at 1.99, 1 at 2.02 and 4 at 2.04 Å) [ZnF₆ octahedron]", "F1": "2 Zn at 2.02 Å (180° apart) and 4 K at 2.88 Å", "F2": "1 Zn at 1.99 Å and 5 Tl (4 at 2.88 and 1 at 2.93 Å)", "F3": "2 Zn at 2.04 Å (178° apart), 2 K at 2.85 Å and 2 Tl at 2.92 Å"}, "shortest_distances_of_other_pairs_Å": {"K–Zn": 3.52, "Tl–Zn": 3.54}, "lowest_mixture_of_other_formulas": [{"formula": "Tl2ZnF4", "space_group": "I4/mmm", "share_of_atoms": 0.583, "formation_energy_eV_per_atom": -2.221, "structure_is_from": "OQMD"}, {"formula": "KZnF3", "space_group": "Pm-3m", "share_of_atoms": 0.417, "formation_energy_eV_per_atom": -2.836, "structure_is_from": "the Materials Project"}], "energy_above_that_mixture_meV_per_atom": 0}, "notes_on_the_results": {"notes": ["Through its 9 F, Tl shares faces with 4 Tl and 4 Zn, edges with 4 Tl, and corners with 4 Tl and 1 Zn. Through its 6 F, Zn shares faces with 4 Tl, and corners with 1 Tl and 5 Zn (Zn–F–Zn 178 to 180°). That count leaves out K.", "No moments survive from a start with parallel spins.", "The band gap is indirect, from a point near k = (0.49, 0, 0.04) to a point near k = (0.46, 0, 0.98). At their nearest, the two edges' k-points lie 0.08 Å⁻¹ apart. The least direct gap lies at a point near k = (0.48, 0, 0.96). Here k is in the reciprocal axes of the conventional cell."]}, "run_times": {"relaxation_and_ground_state": ["The learned potential PET-MAD, first guess at the structure, which DFT may not use (12 atoms): 15 s on 4 vCPUs (AMD EPYC).", "Our DFT code, r²SCAN single point, 2 runs (12 atoms): 4 s (49 k-points) and 7 s (64 k-points, spin-polarised) on 4 vCPUs.", "Our DFT code, r²SCAN relaxation (12 atoms, 64 k-points, 6 steps): 19 s on 4 vCPUs (Intel Xeon Platinum 8488C).", "Our DFT code, r²SCAN relaxation (12 atoms, 243 k-points, 2 steps): 8 s on 16 vCPUs (Intel Xeon).", "Our DFT code, r²SCAN single point with band energies, 5 runs (12 atoms, 49 k-points): from 6 s (bands at 12 k-points) to 17 s (bands at 36 k-points) on 4 vCPUs (Intel Xeon), summing to 55 s.", "Our DFT code, r²SCAN+SOC single point with band energies (12 atoms, 49 k-points, bands at 12 k-points): 30 s on 4 vCPUs (Intel Xeon Platinum 8259CL).", "Our DFT code, r²SCAN+SOC single point with band energies (12 atoms, 49 k-points, with a search for the band edges over many further k-points): 8 s on 16 vCPUs (Intel Xeon).", "Together these used 13 vCPU-minutes."]}}